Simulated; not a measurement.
{"material": "amorphous Sb₃₄Te₃₄Se₃₂", "family": "selector and phase-change alloys", "design": {"base": "Sb", "second": "Se", "second_percent": 32, "third": "Te", "third_percent": 34, "fourth": null, "fourth_percent": 0}, "nominal_atomic_percent": {"Sb": 34.0, "Se": 32.0, "Te": 34.0}, "method": "One cell of this glass, which learned potentials quenched from the melt and DFT then relaxed. One cell's values scatter about the glass's. The melts were cooled under a load, which was chosen to bring six trial glasses near their measured densities. So fast a quench leaves more disorder than a real glass has, and the composition may really crystallise or unmix. VASP then calculated the cells in r²SCAN+rVV10 at one k-point, without spin. A cell counts as relaxed if no force is over 0.15 eV/Å. A learned potential proposes how the ions follow a strain or a field, and directions in which it slides are pinned. That can leave one cell's modulus a fifth too high. The moduli are Voigt's averages, an upper bound. Neighbours are counted within 0.4 Å of the sum of their covalent radii but not across four-membered rings, and their means are over the atoms. The mean bond length averages each kind of bond's median. The formation energy is from the elements' crystals and molecules, whose runs had their own cutoff and k-meshes, with no correction. The electrons' responses are plain r²SCAN's. The spectrum is of independent electrons on a finer mesh, with the empty bands raised by HSE06's shift. Tauc's line is fitted where α is 100,000 to 400,000 per cm. The index is at 1550 nm, from that spectrum alone. The index leaves out the defects' absorption, below the Tauc gap or under 0.25 eV in r²SCAN. A nearly gapless cell's index can be a fifth from the others'.", "check_against_measurements": {"summary": "Against measurements on chalcogenide films and glasses, this method's mean error, and its root-mean-square error in a change, were: density 3% low and 4% (32 cases, and 1 with no value); Young's modulus 14% low and 20% (32 cases); index 7% high and 11% (18 cases); dielectric constant κ 4% high and 24% (8 cases, and 2 with no value); Tauc gap 22% low and 29% (27 cases). Over amorphous materials of all sorts, they were 1% high and 2% for 50 bond lengths, and 1% high and 13% for 53 coordination numbers. Between like materials the Tauc gap did no better than predicting no change. There were too few cases to judge dielectric constant κ. No formation energy or thermal conductivity was compared.", "properties": {"density": {"bar": "met", "least_change_taken_as_resolved": "10%"}, "Young's modulus": {"bar": "missed, with an error in a change of 20%, against a bar of 13% and 44% for predicting no change", "least_change_taken_as_resolved": "22%"}, "refractive index": {"bar": "missed, with an error in a change of 11%, against a bar of 3.5% and 22% for predicting no change", "least_change_taken_as_resolved": "13%"}, "mean bond length": {"bar": "missed, with an error in a change of 2.7% among films, against a bar of 2% and 22% for predicting no change", "least_change_taken_as_resolved": "4%"}, "mean coordination number": {"bar": "missed, with an error in a change of 13% (15% among films), against a bar of 10% and 69% for predicting no change", "least_change_taken_as_resolved": "17%"}}, "failed": {"Tauc gap, between like materials": "an error in a change of 29%, against a bar of 9% and 24% for predicting no change"}}, "atoms_in_the_cell": {"Sb": 34, "Se": 32, "Te": 34}, "density_g_per_cm3": 5.55, "youngs_modulus_gpa": 22.109, "mean_coordination": 2.6, "mean_bond_length_angstrom": 2.754, "formation_energy_ev_per_atom": -0.078, "refractive_index": 4.185, "tauc_gap_ev": 0.863, "bulk_modulus_gpa": 18.068, "shear_modulus_gpa": 8.529, "hse06_gap_between_levels_at_gamma_ev": 0.271, "failures": ["It gave no response to a field. Its gap in r²SCAN is under 0.25 eV, which is too narrow for a finite field."], "structure_from_the_learned_potential": {"cubic_cell_side_angstrom": 14.671, "positions_angstrom": {"Sb": [[11.023, 10.175, 1.067], [10.489, 9.429, 6.315], [11.135, 5.716, 4.89], [6.998, 1.869, 1.782], [10.147, 2.809, 8.471], [2.273, 9.83, 7.094], [1.516, 5.817, 6.713], [9.348, 7.535, 13.365], [10.013, 1.228, 4.699], [2.371, 11.64, 14.192], [12.51, 12.818, 3.645], [14.333, 1.697, 3.409], [5.324, 10.128, 4.553], [10.545, 8.087, 9.807], [2.539, 6.832, 10.243], [2.539, 6.599, 2.987], [13.271, 4.098, 12.994], [3.784, 13.363, 10.263], [8.616, 14.084, 12.694], [11.546, 3.605, 1.682], [6.507, 7.647, 10.486], [0.16, 1.876, 7.195], [5.135, 6.316, 13.821], [4.233, 13.62, 3.032], [6.184, 2.941, 10.092], [14.66, 9.977, 14.392], [13.597, 12.279, 7.329], [6.844, 5.484, 2.685], [7.298, 10.93, 10.447], [6.471, 2.755, 5.426], [13.324, 7.05, 1.97], [11.571, 12.126, 10.795], [1.732, 2.65, 10.918], [7.667, 13.031, 1.508]], "Se": [[12.246, 10.252, 8.403], [4.93, 3.756, 3.238], [9.216, 6.134, 11.168], [8.86, 3.463, 3.207], [3.231, 4.957, 8.48], [6.649, 8.518, 12.987], [10.189, 11.88, 2.815], [13.068, 11.85, 0.485], [5.245, 5.506, 11.238], [1.815, 0.878, 8.981], [12.193, 0.434, 2.437], [7.699, 11.202, 4.958], [5.417, 14.369, 0.643], [1.312, 11.843, 8.405], [8.392, 11.771, 13.971], [11.937, 7.285, 6.828], [8.654, 2.564, 10.693], [8.491, 1.389, 6.917], [6.951, 0.338, 3.936], [8.638, 8.983, 8.115], [3.751, 11.967, 5.387], [8.915, 12.951, 10.087], [0.844, 8.0, 8.544], [4.205, 8.814, 9.82], [14.137, 3.924, 0.916], [10.886, 6.137, 1.639], [9.063, 0.513, 0.732], [9.176, 5.138, 7.658], [12.194, 7.155, 13.56], [12.208, 9.1, 3.146], [9.985, 9.664, 11.849], [13.716, 5.666, 4.117]], "Te": [[7.293, 12.898, 6.8], [1.627, 9.345, 2.952], [5.113, 11.17, 1.937], [3.11, 4.127, 14.129], [14.143, 1.558, 12.164], [5.522, 11.318, 8.2], [0.552, 14.328, 5.221], [10.954, 13.395, 5.944], [12.027, 2.986, 5.825], [8.262, 8.758, 2.135], [6.629, 5.006, 7.582], [1.549, 13.095, 1.901], [13.386, 7.647, 11.367], [10.749, 3.098, 13.707], [5.519, 12.295, 12.199], [2.831, 8.277, 13.195], [4.918, 7.626, 1.89], [3.789, 6.987, 5.509], [1.129, 13.042, 12.135], [13.035, 14.103, 9.403], [5.685, 2.115, 12.847], [11.413, 14.126, 12.846], [1.297, 1.077, 1.16], [1.354, 6.29, 14.419], [14.26, 10.357, 11.575], [14.553, 4.392, 9.152], [12.01, 4.699, 10.137], [8.519, 7.721, 4.652], [5.894, 0.293, 8.907], [7.52, 4.845, 14.627], [0.13, 9.468, 5.237], [1.981, 3.161, 5.369], [4.25, 1.565, 6.866], [3.358, 0.615, 12.434]]}}, "structure_relaxed_by_dft": {"cubic_cell_side_angstrom": 14.877, "positions_angstrom": {"Sb": [[11.353, 10.3, 1.165], [11.061, 9.627, 6.675], [11.497, 5.84, 4.972], [7.152, 1.885, 1.685], [10.042, 2.925, 8.681], [2.243, 9.903, 7.187], [1.503, 5.844, 6.605], [9.475, 7.746, 13.588], [10.143, 1.241, 4.84], [2.372, 11.808, 14.422], [12.637, 12.931, 3.962], [14.477, 1.604, 3.385], [5.156, 10.577, 4.784], [10.769, 8.118, 10.07], [2.468, 6.981, 10.235], [2.62, 7.106, 2.715], [13.236, 4.1, 13.015], [4.124, 13.345, 10.17], [8.837, 14.297, 13.077], [11.52, 3.384, 1.498], [6.437, 7.754, 10.582], [0.125, 1.854, 7.184], [5.28, 6.599, 14.218], [4.253, 13.997, 3.118], [5.971, 3.545, 9.862], [0.038, 10.06, 14.775], [13.91, 12.359, 7.544], [7.102, 5.61, 2.734], [7.606, 11.036, 10.799], [6.483, 2.811, 5.294], [13.495, 6.778, 1.77], [11.82, 12.344, 11.093], [1.654, 2.511, 10.815], [7.795, 13.225, 1.618]], "Se": [[12.617, 10.334, 8.719], [5.086, 3.945, 2.989], [9.253, 6.349, 11.397], [8.763, 3.555, 3.468], [3.256, 5.195, 8.464], [6.6, 8.67, 13.087], [10.436, 11.868, 3.013], [13.405, 12.016, 0.716], [5.222, 5.613, 11.435], [1.721, 0.702, 8.913], [12.294, 0.306, 2.683], [7.705, 11.288, 5.115], [5.753, 14.584, 0.544], [1.361, 11.912, 8.598], [8.598, 11.985, 14.316], [12.299, 7.312, 6.977], [8.301, 2.931, 10.731], [8.424, 1.577, 6.911], [6.931, 0.45, 3.941], [9.031, 9.237, 8.25], [3.837, 12.659, 5.469], [9.171, 13.138, 10.482], [0.816, 8.129, 8.529], [4.142, 8.983, 10.049], [14.012, 3.776, 0.816], [11.0, 5.949, 1.618], [9.315, 0.501, 0.901], [9.311, 5.33, 7.869], [12.238, 7.114, 13.768], [12.515, 8.897, 3.038], [10.295, 9.812, 12.063], [13.933, 5.596, 4.082]], "Te": [[7.338, 13.226, 7.254], [1.82, 9.844, 3.062], [5.187, 11.531, 2.085], [3.743, 3.692, 14.731], [14.28, 1.574, 12.225], [5.79, 11.272, 8.455], [0.582, 14.528, 5.266], [11.061, 13.751, 6.205], [12.02, 3.131, 6.028], [8.509, 8.926, 1.92], [6.781, 5.297, 7.598], [1.597, 13.215, 1.964], [13.59, 7.72, 11.677], [10.721, 2.999, 13.687], [5.759, 12.61, 12.322], [2.415, 7.736, 13.923], [5.214, 7.99, 1.923], [3.735, 7.001, 5.312], [1.005, 13.254, 12.498], [13.367, 14.261, 9.612], [5.419, 2.431, 12.862], [11.693, 14.232, 13.251], [0.936, 0.848, 1.002], [1.685, 5.115, 13.439], [14.503, 10.423, 11.948], [14.77, 4.485, 9.215], [12.186, 4.712, 10.17], [8.354, 8.775, 4.64], [6.035, 0.255, 8.934], [7.761, 5.099, 0.007], [0.179, 9.565, 5.245], [2.065, 3.167, 5.478], [4.27, 1.705, 6.999], [3.289, 0.409, 12.4]]}}, "run_times": ["melt and quench on a learned NEP in LAMMPS, and an anneal on PET-MAD-S 1.6, 6 runs (100 atoms): 922 to 1,034 s each on 4 vCPUs (AMD EPYC).", "r²SCAN+rVV10 relaxation in VASP, 5 runs (100 atoms): 1,309 to 2,495 s each on 16 vCPUs (AMD EPYC).", "r²SCAN response to a field in VASP, with no result, 3 runs: 83 to 141 s each on 16 vCPUs (AMD EPYC, Intel Xeon).", "r²SCAN+rVV10 elastic constants in VASP, 5 runs (100 atoms): 1,313 to 2,039 s each on 16 vCPUs (AMD EPYC).", "HSE06 levels in VASP, 4 runs (100 atoms): 195 to 276 s each on 16 vCPUs (AMD EPYC, Intel Xeon).", "r²SCAN optical spectrum in VASP, 4 runs (100 atoms): 459 to 907 s each on 16 vCPUs (AMD EPYC, Intel Xeon).", "r²SCAN response to a field in VASP (100 atoms): 2,785 s on 16 vCPUs (AMD EPYC).", "r²SCAN+rVV10 force constants in VASP (100 atoms): 985 s on 16 vCPUs (AMD EPYC)."]}